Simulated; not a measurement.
{"title": "On β-ZrF₄(100) with one added ZrF₄ unit, one Zr atom takes 4 Br in exchange for the surface's halide", "sort": "ligand exchange", "process": "A model of a step in thermal atomic layer etching. Materials and reagents are varied systematically, so this pair needn't be a known or workable etch.", "surface": "β-ZrF₄(100) with one added ZrF₄ unit. The reacting atom is the added Zr. As prepared it has 6 F as neighbours, of which 2 F are terminal. But the starting surface here is a rebuilt form that a search found, 0.06 eV below the prepared one in r²SCAN+rVV10, in which the Zr atom has 6 F as neighbours.", "notation": "Each energy is that of its equation's right side less the left, so it's negative where energy is released. What isn't in square brackets is a gas.", "series": [{"series": "On fluorides and fluorinated surfaces, a metal atom takes 4 Br in exchange for the surface's halide", "what_changes": "the surface", "here": "β-ZrF₄(100) with one added ZrF₄ unit"}, {"series": "On surfaces of ZrF₄, a metal atom takes 4 Br in exchange for the surface's halide", "what_changes": "the face or the site", "here": "β-ZrF₄(100) with one added ZrF₄ unit"}, {"series": "On β-ZrF₄(100) with one added ZrF₄ unit, one Zr atom takes 4 of an anionic ligand in exchange for the surface's halide", "what_changes": "the ligand", "here": "Br"}, {"series": "On β-ZrF₄(100) with one added ZrF₄ unit, one Zr atom takes one Br after another", "what_changes": "their number", "here": 4}, {"series": "On fluorides and fluorinated surfaces, a metal atom takes as many Br as its valence", "what_changes": "the surface", "here": "β-ZrF₄(100) with one added ZrF₄ unit"}], "method": {"slab": "The slab was cut from the crystal, at r²SCAN+rVV10's lattice, as a stoichiometric and nonpolar one whose ending the learned potential PET-MAD chose. Both its sides were relaxed in r²SCAN+rVV10 before its lowest atoms were held. One formula unit was then put on top, in the lowest place that the potential found, as a model of a rough surface. A search with that potential then led to a lower form of its top, which DFT confirmed and relaxed. For this record DFT relaxed all but the 54 held atoms of the slab's 165 (Zr₃₃F₁₃₂), in a periodic cell of 12.59 by 12.59 Å at 75° (1.54 nm²) that is 35 Å high.", "dft": "Plane-wave PAW DFT in our DFT code, with a cutoff of 570 eV (around which the plane waves fade out), the Γ point alone, Gaussian smearing of 0.02 eV and a dipole correction. Each gas is one molecule in a box, at the same cutoff. Structures were converged on r²SCAN+rVV10's own forces, to 0.03 eV/Å unless a doubt says otherwise, by our optimiser, in which a learned potential only chooses the next point. Each energy is then a single point with a search for lower electronic states, magnetic ones included. The values in HSE06-D3(BJ), rev-vdW-DF2, RPBE and ωB97M-V are such single points on r²SCAN+rVV10's structures, and not those methods' own minima or saddles. RPBE has no dispersion term, so can put a state that dispersion binds, as it does a large adsorbed molecule, far too high.", "search": "Each changed surface was searched with the potential PET-MAD-S 1.6, learned from r²SCAN without spin, with D3(BJ) added, in 432 to 480 relaxations from random starts, short hot dynamics, ligands placed anew and hops of anions. Only forms in which every ligand is whole and bonded to the reacting atom, and no other metal atom has moved by over 1.6 Å, were counted. Those counts include a deeper search, from new starts and with more moves of anions, for the surface with 3 Br on its Zr atom and 3 F fewer, the surface with 4 Br on its Zr atom and 4 F fewer and the surface without its Zr atom and 4 F. The vacancy was also searched without the limit on moves, which gained 0.1 eV at most. More starts were then made from these states' forms and their relatives' (with other ligands, or more or fewer, on this slab or a like one), and most were first relaxed and ranked with a second learned potential. Such a start led DFT to the given form of [the starting surface] and [the surface with 4 Br on its Zr atom and 4 F fewer]. This record's counts and times leave out that ranking, and the starts that weren't kept. Molecules' shapes and spins were searched with the learned potential OrbMol-v2. DFT relaxed the lowest one or few of each, and its own lowest is given. A lower form may exist.", "crystal": "The bulk crystal is ZrF₄ in the space group C2/c, relaxed in r²SCAN+rVV10, with a 3×3×4 mesh of k-points."}, "known_errors": ["This sort missed our check against the temperatures at which chlorosilanes and TiCl₄ begin to etch fluoride powders, which tests only an order. Over 17 cases, the energy of an atom's whole removal from one flat face in r²SCAN+rVV10 put 28 of 38 like pairs (74%) in the measured order, where the mark was 75% and chance gives 50%. Those cases rest on seven slabs, and no other ligand or sort of surface was tested.", "A search with twice the effort and another seed led DFT to a form of one of the changed surfaces over 0.1 eV lower in 11 of 46 repeated cases (by up to 1.33 eV). Those repeats were made without any deeper search. On halides, slabs with 1.5 to 2.1 times the atoms changed 12 cases' energies by 0.076 eV on average (2.1% of their mean size), and by at most 0.22. VASP, on the same structures and where it found the same total moments, changed 26 cases' energies by 0.035 eV on average (1.3% of their mean size), and by at most 0.18. A finer k-mesh changed 24 cases' energies by 0.007 eV on average (0.2% of their mean size), and by at most 0.08.", "With two or more ligands on the atom, one search alone can miss a far lower form. ", "Molecules and crystals passed our check of the changes between like cases, against measured or tabulated enthalpies, which include the vibrations that these energies lack. r²SCAN+rVV10's mean errors, with their shares of the enthalpies' mean size, were 0.17 eV (5%) for 19 sublimations of halides, 0.10 eV (9%) for 13 gaseous dimers and adducts, 0.31 eV (33%) for 9 gas reactions that each exchange two to four F for Cl (half of it from InF₃ alone) and 0.33 eV (35%) for 4 reactions that form gaseous acetylacetonates. In the first two groups its values mostly lie above the enthalpies. On r²SCAN+rVV10's structures the four shares were 4, 8, 50 and 52% in HSE06-D3(BJ); 11, 10, 39 and 46% in rev-vdW-DF2; 43, 42, 41 and 53% in RPBE; 4, 5, 35 and 24% in ωB97M-V.", "Energies are electronic ones, extrapolated to no smearing, with no zero-point, thermal or entropy terms and no spin–orbit coupling. They hold for this slab and coverage, and the slab's size wasn't varied for this case.", "These are differences between minima. No barrier was calculated, nor any decomposition of the ligands, and each gas is the one written molecule, though some would condense or form larger ones."], "values": [{"quantity": "energy to take up the last ligand from its acid", "definition": "[the surface with 3 Br on its Zr atom and 3 F fewer] + HBr → [the surface with 4 Br on its Zr atom and 4 F fewer] + HF", "eV": {"r²SCAN+rVV10": 0.4, "HSE06-D3(BJ)": 0.26, "rev-vdW-DF2": 0.37, "RPBE": 0.49, "ωB97M-V": 0.39}, "agreement": "The 4 methods with dispersion agree on the sign, and span 0.14 eV, or 35% of r²SCAN+rVV10's value. RPBE, without dispersion, has the same sign as r²SCAN+rVV10."}, {"quantity": "energy for the atom to leave with its ligands", "definition": "[the surface with 4 Br on its Zr atom and 4 F fewer] → [the surface without its Zr atom and 4 F] + ZrBr₄", "eV": {"r²SCAN+rVV10": 1.53, "HSE06-D3(BJ)": 1.4, "rev-vdW-DF2": 0.98, "RPBE": -0.87, "ωB97M-V": 1.63}, "agreement": "The 4 methods with dispersion agree on the sign, and span 0.65 eV, or 42% of r²SCAN+rVV10's value. RPBE, without dispersion, has the opposite sign to r²SCAN+rVV10."}, {"quantity": "energy for the atom to leave as its plain halide", "definition": "[the starting surface] → [the surface without its Zr atom and 4 F] + ZrF₄", "eV": {"r²SCAN+rVV10": 2.1, "HSE06-D3(BJ)": 1.54, "rev-vdW-DF2": 1.21, "RPBE": -0.87, "ωB97M-V": 2.12}, "agreement": "The 4 methods with dispersion agree on the sign, and span 0.91 eV, or 43% of r²SCAN+rVV10's value. RPBE, without dispersion, has the opposite sign to r²SCAN+rVV10."}, {"quantity": "energy of the whole removal from this site", "definition": "[the starting surface] + 4 HBr → [the surface without its Zr atom and 4 F] + ZrBr₄ + 4 HF", "eV": {"r²SCAN+rVV10": 2.79, "HSE06-D3(BJ)": 1.94, "rev-vdW-DF2": 2.06, "RPBE": 0.06, "ωB97M-V": 2.96}, "agreement": "The 4 methods with dispersion agree on the sign, and span 1.02 eV, or 37% of r²SCAN+rVV10's value. RPBE, without dispersion, has the same sign as r²SCAN+rVV10."}, {"quantity": "energy of the whole removal from the bulk crystal", "definition": "[one Zr atom's share of the bulk crystal] + 4 HBr → ZrBr₄ + 4 HF", "eV": {"r²SCAN+rVV10": 3.28, "HSE06-D3(BJ)": 2.69, "rev-vdW-DF2": 2.74, "RPBE": 1.31, "ωB97M-V": 3.47}, "agreement": "The 4 methods with dispersion agree on the sign, and span 0.78 eV, or 24% of r²SCAN+rVV10's value. RPBE, without dispersion, has the same sign as r²SCAN+rVV10."}, {"quantity": "energy to take up the last ligand from another reagent", "definition": "[the surface with 3 Br on its Zr atom and 3 F fewer] + SiBr₄ → [the surface with 4 Br on its Zr atom and 4 F fewer] + SiFBr₃", "eV": {"r²SCAN+rVV10": -0.15, "HSE06-D3(BJ)": -0.14, "rev-vdW-DF2": -0.11, "RPBE": 0.03, "ωB97M-V": -0.14}, "agreement": "The 4 methods with dispersion agree on the sign, and span 0.04 eV, or 27% of r²SCAN+rVV10's value."}, {"quantity": "energy of the whole removal from this site by that reagent", "definition": "[the starting surface] + 4 SiBr₄ → [the surface without its Zr atom and 4 F] + ZrBr₄ + 4 SiFBr₃", "eV": {"r²SCAN+rVV10": 0.6, "HSE06-D3(BJ)": 0.33, "rev-vdW-DF2": 0.14, "RPBE": -1.77, "ωB97M-V": 0.82}, "agreement": "The 4 methods with dispersion agree on the sign, and span 0.68 eV, or 113% of r²SCAN+rVV10's value. RPBE, without dispersion, has the opposite sign to r²SCAN+rVV10."}], "notes": ["HSE06-D3(BJ), rev-vdW-DF2 and above all RPBE put the prepared surface below the rebuilt one, which shifts their values wherever only one side is rebuilt.", "In the search for the surface with 3 Br on its Zr atom and 3 F fewer, the learned potential met a form 0.24 eV below its own lowest, in which a ligand broke up or bonded to another atom than a metal's, and which DFT didn't calculate. That form was passed over, so the state may be metastable.", "In the search for the surface with 4 Br on its Zr atom and 4 F fewer, the learned potential met a form 0.26 eV below the given one, in which a ligand was no longer bonded to the reacting atom, and which DFT didn't calculate. That form was passed over, so the state may be metastable.", "With 4 Br, 1 of the surface's own F has gone to a new site, and that state's energy includes this, on which the methods can differ much."], "states": {"about": "All of these are r²SCAN+rVV10's, unless a key names another method. An atom's number is its place in the cell, and a bonded neighbour is any atom within about 1.3 times the sum of the covalent radii. A slab's gap and edges are those of the whole thin slab at its k-points, surface states and underside included, so they aren't the material's own. Where a molecule has no bound empty level, its LUMO is a state of its box. The dipole is the whole cell's, and is positive where its positive end is on top. Numbers differ from state to state. Positions are those of the reacting atom, its ligands and their bonded neighbours, or of the atoms around a vacancy, with the vacuum along +z.", "each": [{"state": "the starting surface", "formula": "Zr₃₃F₁₃₂", "other_starts_relaxed_by_dft_lie_higher_by_eV": [0.06], "bonded_neighbours_Å": {"Zr161": "F164 1.88, F146 2.00, F165 2.04, F162 2.07, F141 2.07, F163 2.08"}, "bonds_that_tie_it_to_the_surface_Å": {"Zr161": [2.0, 2.04, 2.07, 2.07, 2.08]}, "bader_charges_e": {"Zr161": 2.88}, "gap_eV": {"r²SCAN+rVV10": 5.35, "HSE06-D3(BJ)": 6.89}, "band_edges_from_the_vacuum_eV": {"r²SCAN+rVV10": {"highest_filled": -10.2, "lowest_empty": -4.84}, "HSE06-D3(BJ)": {"highest_filled": -11.37, "lowest_empty": -4.48}}, "dipole_e_Å": 0.36, "positions_Å": "F141 9.02 8.54 17.37; F146 10.94 7.50 18.76; Zr161 9.47 8.69 19.39; F162 7.69 9.72 19.18; F163 10.50 10.39 18.79; F164 9.75 8.88 21.24; F165 8.31 7.00 19.41"}, {"state": "the surface with 3 Br on its Zr atom and 3 F fewer", "formula": "Zr₃₃Br₃F₁₂₉", "other_starts_relaxed_by_dft_lie_higher_by_eV": [0.15, 0.15, 0.16], "bonded_neighbours_Å": {"Zr160": "F162 2.06, F145 2.08, F161 2.20, Br165 2.47, Br164 2.49, Br163 2.77"}, "bonds_that_tie_it_to_the_surface_Å": {"Zr160": [2.06, 2.08, 2.2]}, "ligands'_bonds_to_metal_atoms_Å": ["Br: Br163–Zr23 2.71, Br163–Zr160 2.77", "Br: Br164–Zr160 2.49", "Br: Br165–Zr160 2.47"], "rise_from_its_starting_place_Å": 0.61, "bader_charges_e": {"Zr160": 2.52, "Br163": -0.58, "Br164": -0.54, "Br165": -0.51, "sum over the ligands": -1.62}, "gap_eV": {"r²SCAN+rVV10": 2.59, "HSE06-D3(BJ)": 3.47}, "dipole_e_Å": 0.06}, {"state": "the surface with 4 Br on its Zr atom and 4 F fewer", "formula": "Zr₃₃Br₄F₁₂₈", "other_starts_relaxed_by_dft_lie_higher_by_eV": [0.14, 0.14, 0.25, 0.27, 0.31], "bonded_neighbours_Å": {"Zr159": "F161 2.06, F145 2.10, Br165 2.46, Br162 2.49, Br164 2.69, Br163 3.01"}, "bonds_that_tie_it_to_the_surface_Å": {"Zr159": [2.06, 2.1]}, "ligands'_bonds_to_metal_atoms_Å": ["Br: Br162–Zr159 2.49", "Br: Br163–Zr24 2.62, Br163–Zr159 3.01", "Br: Br164–Zr26 2.83, Br164–Zr159 2.69", "Br: Br165–Zr159 2.46"], "rise_from_its_starting_place_Å": 0.94, "bader_charges_e": {"Zr159": 2.43, "Br162": -0.54, "Br163": -0.6, "Br164": -0.56, "Br165": -0.48, "sum over the ligands": -2.19}, "gap_eV": {"r²SCAN+rVV10": 3.01, "HSE06-D3(BJ)": 3.88}, "band_edges_from_the_vacuum_eV": {"r²SCAN+rVV10": {"highest_filled": -7.97, "lowest_empty": -4.96}, "HSE06-D3(BJ)": {"highest_filled": -8.47, "lowest_empty": -4.59}}, "dipole_e_Å": 0.27, "positions_Å": "Zr24 10.70 3.39 17.87; Zr26 12.36 7.19 17.07; F145 10.57 7.27 18.24; Zr159 10.37 7.18 20.33; F161 8.55 6.48 19.68; Br162 10.47 6.71 22.76; Br163 11.28 4.32 20.25; Br164 12.99 7.54 19.81; Br165 9.66 9.54 20.45"}, {"state": "HBr", "formula": "HBr", "bonded_neighbours_Å": {"H1": "Br2 1.42"}, "bader_charges_e": {"H1": 0.13, "Br2": -0.13}}, {"state": "HF", "formula": "HF", "bonded_neighbours_Å": {"H1": "F2 0.92"}, "bader_charges_e": {"H1": 0.72, "F2": -0.72}}, {"state": "the surface without its Zr atom and 4 F", "formula": "Zr₃₂F₁₂₈", "other_starts_relaxed_by_dft_lie_higher_by_eV": [0.28], "bonded_neighbours_Å": {"F141": "Zr21 1.88", "F160": "Zr23 1.87", "Zr21": "F141 1.88, F142 1.91, F114 2.12, F111 2.14, F127 2.17, F110 2.21, F128 2.25", "Zr30": "F147 1.87, F128 2.02, F117 2.04, F134 2.04, F139 2.05, F109 2.12", "Zr26": "F148 1.87, F118 2.07, F122 2.08, F120 2.08, F125 2.10, F126 2.15, F121 2.20", "Zr22": "8 F at 2.07 to 2.14"}, "gap_eV": {"r²SCAN+rVV10": 5.56, "HSE06-D3(BJ)": 7.06}, "dipole_e_Å": 0.02, "positions_Å": "Zr21 5.99 9.62 17.95; Zr22 8.85 8.41 15.14; Zr26 12.36 7.21 17.04; Zr30 7.30 5.73 17.91; F141 6.92 10.15 19.50; F160 11.33 11.30 18.92"}, {"state": "ZrBr₄", "formula": "ZrBr₄", "bonded_neighbours_Å": {"Zr1": "Br4 2.47, Br3 2.47, Br2 2.47, Br5 2.47"}, "bader_charges_e": {"Zr1": 2.18, "Br2": -0.55, "Br3": -0.55, "Br4": -0.55, "Br5": -0.55}, "homo_lumo_gap_eV": {"r²SCAN+rVV10": 4.49, "HSE06-D3(BJ)": 5.26}, "positions_Å": "Zr1 8.51 8.47 7.66; Br2 8.68 9.46 9.92; Br3 9.40 6.17 7.70; Br4 9.83 9.84 6.08; Br5 6.15 8.44 6.95"}, {"state": "ZrF₄", "formula": "ZrF₄", "bonded_neighbours_Å": {"Zr1": "F5 1.90, F3 1.90, F2 1.90, F4 1.90"}, "bader_charges_e": {"Zr1": 2.75, "F5": -0.69}}, {"state": "SiBr₄", "formula": "SiBr₄", "bonded_neighbours_Å": {"Si1": "Br4 2.19, Br3 2.19, Br5 2.19, Br2 2.19"}, "bader_charges_e": {"Si1": 2.72, "Br5": -0.68}}, {"state": "SiFBr₃", "formula": "SiBr₃F", "bonded_neighbours_Å": {"Si1": "F2 1.58, Br3 2.18, Br4 2.18, Br5 2.18"}, "bader_charges_e": {"Si1": 2.94, "F2": -0.86, "Br5": -0.69}}]}, "run_times": ["r²SCAN+rVV10 relaxation in our DFT code, with the learned potential PET-MAD choosing the steps, 16 runs (160 to 165 atoms): 61 to 350 s each on 16 vCPUs (AMD EPYC, AMD EPYC 9755, Intel Xeon).", "r²SCAN+rVV10 single point in our DFT code, with a search for lower electronic states, 16 runs (160 to 165 atoms): 142 to 527 s each on 16 vCPUs (AMD EPYC, AMD EPYC 9755, Intel Xeon, Intel Xeon 6975P-C).", "search for low forms with the learned potential PET-MAD and D3(BJ), 11 runs (160 to 165 atoms): 1,625 to 4,687 s each on 16 vCPUs (AMD EPYC, Intel Xeon).", "search for low forms with the learned potential PET-MAD and D3(BJ) (165 atoms): 3,458 s on 32 vCPUs (AMD EPYC).", "rev-vdW-DF2 single point in our DFT code, with a search for lower electronic states, 5 runs (160 to 165 atoms): 96 to 297 s each on 16 vCPUs (AMD EPYC, AMD EPYC 9755, Intel Xeon).", "RPBE single point in our DFT code, with a search for lower electronic states, 5 runs (160 to 165 atoms): 73 to 146 s each on 16 vCPUs (AMD EPYC, AMD EPYC 9755).", "HSE06-D3(BJ) single point in our DFT code, with a search for lower electronic states, 3 runs (165 atoms): 23 to 26 s each on one H100.", "ωB97M-V single point in our DFT code, with a search for lower electronic states, 3 runs (165 atoms): 69 to 79 s each on one H100.", "search for a molecule's low forms with the learned potential OrbMol-v2, 6 runs (2 to 5 atoms): 9 to 16 s each on 8 vCPUs (AMD EPYC, Intel Xeon).", "r²SCAN+rVV10 relaxation of a molecule in our DFT code, with the learned potential OrbMol-v2 choosing the steps, 6 runs (2 to 5 atoms): 12 to 23 s each on 16 vCPUs (AMD EPYC, Intel Xeon).", "r²SCAN+rVV10 single point of a molecule in our DFT code, with a search for lower electronic states, 6 runs (2 to 5 atoms): 32 to 78 s each on 8 vCPUs (AMD EPYC, Intel Xeon).", "rev-vdW-DF2 single point of a molecule in our DFT code, with a search for lower electronic states, 6 runs (2 to 5 atoms): 18 to 37 s each on 8 vCPUs (AMD EPYC, Intel Xeon).", "RPBE single point of a molecule in our DFT code, with a search for lower electronic states, 6 runs (2 to 5 atoms): 9 to 19 s each on 8 vCPUs (AMD EPYC, Intel Xeon).", "HSE06-D3(BJ) single point of a molecule in our DFT code, with a search for lower electronic states, 2 runs (2 atoms): 19 to 21 s each on 8 vCPUs (AMD EPYC).", "ωB97M-V single point of a molecule in our DFT code, with a search for lower electronic states, 2 runs (2 atoms): 59 to 66 s each on 8 vCPUs (AMD EPYC).", "HSE06-D3(BJ) single point in our DFT code, with a search for lower electronic states, 2 runs (160 atoms): 21 to 22 s each on one H200.", "ωB97M-V single point in our DFT code, with a search for lower electronic states, 2 runs (160 atoms): 59 to 61 s each on one H200.", "HSE06-D3(BJ) single point of a molecule in our DFT code, with a search for lower electronic states (5 atoms): 24 s on 16 vCPUs (AMD EPYC).", "ωB97M-V single point of a molecule in our DFT code, with a search for lower electronic states (5 atoms): 110 s on 16 vCPUs (Intel Xeon).", "HSE06-D3(BJ) single point of a molecule in our DFT code, with a search for lower electronic states, 3 runs (5 atoms): 11 to 12 s each on one H200.", "ωB97M-V single point of a molecule in our DFT code, with a search for lower electronic states, 2 runs (5 atoms): 14 to 17 s each on one H200.", "ωB97M-V single point of a molecule in our DFT code, with a search for lower electronic states (5 atoms): 17 s on one H100.", "r²SCAN+rVV10 single point of the bulk crystal in our DFT code, with a search for lower electronic states (30 atoms): 18 s on 16 vCPUs (AMD EPYC).", "rev-vdW-DF2 single point of the bulk crystal in our DFT code, with a search for lower electronic states (30 atoms): 11 s on 16 vCPUs (AMD EPYC).", "RPBE single point of the bulk crystal in our DFT code, with a search for lower electronic states (30 atoms): 10 s on 16 vCPUs (AMD EPYC).", "HSE06-D3(BJ) single point of the bulk crystal in our DFT code, with a search for lower electronic states (30 atoms): 23 s on one H200.", "ωB97M-V single point of the bulk crystal in our DFT code, with a search for lower electronic states (30 atoms): 36 s on one H200."]}